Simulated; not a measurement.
{"formula": "CaGa2O4", "space_group": "P2_1/c", "property": "surface energy and band edges", "of": {"face": "(0 0 1)", "termination": "2 O, with O at 0.11 Å, O at 0.29 Å, Ga at 0.71 Å, Ga at 0.79 Å, CaGa at 0.92 Å and Ga at 1.02 Å beneath it as cut"}, "method": {"name": "r²SCAN on a slab, with HSE06 for the band edges that are marked so", "program": "dft", "known_error": "In our tests on ten faces, ionisation energies were on average 0.4 eV off in HSE06 and 0.8 in r²SCAN, and up to 1.1 and 1.7 too low (MgO), and seven faces' affinities 0.3 and 0.4 eV off on average, and up to 0.9 and 1.2; the surface energy is untested."}, "notes": ["The cut parts groups that share a corner in the crystal, and leaves the bridging O on only one of them. Such a face may bond again in a way that wasn't found, and lie much lower.", "The band edges are the crystal's own, and leave out the face's states in the gap.", "The cut breaks 5.7 Ca–O (2.27 to 2.33 Å) and 5.7 Ga–O (1.83 to 1.85 Å) bonds per nm², for the two new faces together.", "The slab is bare and stoichiometric. A learned potential (PET-OMat) chose its cut and starting positions, from which r²SCAN relaxed it, with its middle held. A reconstruction may have been missed.", "The remaining notes are on the crystal's structure and ground state.", "The gap in r²SCAN is typically 20 to 30% too narrow, by our tests."], "caution": "Some of these results are doubtful; see the notes after them.", "values": {"surface_energy_J_per_m2": 1.47, "ionisation_energy_eV": 7.67, "electron_affinity_eV": 3.88, "ionisation_energy_hse06_eV": 8.42, "electron_affinity_hse06_eV": 3.54, "gap_at_face_eV": 2.59, "filled_surface_states_above_valence_top_eV": 1.08, "empty_surface_states_below_conduction_bottom_eV": 0.12, "tensile_surface_stress_averaged_over_directions_N_per_m": -1.1, "outer_atoms_move_out_from_slab_middle_A": {"O": -0.15}}, "structure": {"cell": {"a": 7.967, "b": 8.807, "c": 10.588, "beta": 94.86}, "sites": [["Ca", "4e", -0.0009, 0.2127, 0.1297], ["Ca", "4e", 0.4615, 0.236, 0.1468], ["Ga", "4e", 0.1749, 0.554, 0.1392], ["Ga", "4e", 0.2356, 0.059, 0.3698], ["Ga", "4e", 0.2898, 0.6096, 0.6177], ["Ga", "4e", 0.3011, 0.0951, 0.8907], ["O", "4e", 0.029, 0.5285, 0.825], ["O", "4e", 0.1362, 0.7426, 0.0702], ["O", "4e", 0.2085, 0.0703, 0.044], ["O", "4e", 0.2317, 0.2454, 0.2856], ["O", "4e", 0.2753, 0.0848, 0.5411], ["O", "4e", 0.2752, 0.587, 0.303], ["O", "4e", 0.3723, 0.5633, 0.7819], ["O", "4e", 0.4871, 0.6639, 0.5525]], "relaxed_in": "r²SCAN", "starting_structure": "a measured one from the Crystallography Open Database", "slab": {"atoms": 112, "thickness_A": 21.1, "surface_cell": {"a": 7.97, "b": 8.81, "gamma": 90.0}}}, "ground_state": {"method": "r²SCAN", "program": "dft", "energy_above_hull_meV_per_atom": 1, "magnetic_order": "none"}, "notes_on_the_results": {"notes": ["Relaxing forms new Ga–O bonds of 2.02 Å in place of severed ones.", "It moves O atoms by up to 1.7 Å, so the values are of a face that has rearranged, and may no longer end as it was cut.", "The surface energy isn't converged with thickness: a thinner slab gives 1.59 J/m².", "The surface stress isn't converged with thickness: a thinner slab gives -0.4 N/m.", "Another cut of this face gives 1.5 J/m²."]}, "run_times": {"this_property": ["The learned potential PET-OMat, first guess at the structure, which DFT may not use (56 atoms): 16 s on 4 vCPUs (AMD EPYC).", "The learned potential PET-OMat, screening and relaxations of candidate slabs, 4 runs: from 2.5 min (at most 128 atoms, 1 face) to 17 min (at most 200 atoms, 5 faces) on 16 vCPUs, summing to 35 min.", "r²SCAN relaxation in a fixed cell, 10 runs (cell with vacuum): from 33 s (56 atoms, 6 k-points, 6 steps) to 5.3 min (168 atoms, 6 k-points, 9 steps) on 16 vCPUs, summing to 21 min.", "r²SCAN single point (112 atoms, 6 k-points, cell with vacuum): 4 s on one H100 GPU.", "r²SCAN single point, 2 runs (56 atoms): 49 s (24 k-points) and 74 s (4 k-points, cell with vacuum) on 4 vCPUs.", "r²SCAN single point, 15 runs: from 13 s (56 atoms, 18 k-points) to 2.6 min (112 atoms, 9 k-points, cell with vacuum) on 16 vCPUs, summing to 17 min.", "r²SCAN single point with band energies, 6 runs: from 9 s (56 atoms, 12 k-points, bands at 1 k-point) to 6.0 min (168 atoms, 6 k-points, bands at 14 k-points, cell with vacuum) on 16 vCPUs (Intel Xeon), summing to 23 min.", "r²SCAN single point with band energies (56 atoms, 8 k-points, bands at 1 k-point): 27 s on 4 vCPUs (Intel Xeon).", "HSE06 single point (56 atoms, 8 k-points): 26 s on 32 vCPUs (AMD EPYC).", "HSE06 single point, 4 runs (4 k-points, cell with vacuum): from 81 s (56 atoms) to 5.7 min (112 atoms) on 16 vCPUs (Intel Xeon), summing to 14 min.", "Together these used 30 vCPU-hours and 4 s of an H100.", "These runs were for 5 cuts of its faces together."]}}